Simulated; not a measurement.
{"formula": "HfC", "space_group": "Fm-3m", "property": "relaxed structure and ground state", "method": {"name": "HSEsol", "program": "dft", "in_general": "The crystal is relaxed with density functional theory in a plane-wave PAW code, using HSEsol, a hybrid of PBEsol with a quarter of exact exchange at short range, with spin. DFT starts from a learned potential's guess (PET-MAD or PET-OMat) where that lies near the starting structure, and from the starting structure too where the guess goes far. A few collinear magnetic orders are tried wherever a moment survives, and the relaxation keeps the starting symmetry unless such an order lowers it. All this is at 0 K, for perfectly ordered crystals, without zero-point energy, spin–orbit coupling, a Hubbard U or long-range dispersion forces. Here r²SCAN relaxes each crystal first and searches its magnetic orders. HSEsol then relaxes it again on a coarser k-mesh, and its energy is corrected to the usual mesh by the change that r²SCAN shows between the two. In HSE06, where we tested it, that leaves an error of about 2 meV per atom in an insulator, and up to 20 in a metal. Where both functionals give a crystal no moments and a gap of over 0.15 eV, and r²SCAN shows that the coarser mesh displaces its structure, that is corrected in the same way.", "caveats": ["HSEsol keeps HSE06's screening length, which HSE06's authors chose partly by its agreement with 13 solids' measured band gaps."]}, "notes": ["HSEsol began from r²SCAN's result, and ran on a coarser k-mesh. Its energy is corrected to the usual mesh by the change that r²SCAN shows between the two, which in a metal leaves it uncertain by 5 to 20 meV per atom."], "structure": {"cell": {"a": 4.612}, "sites": [["Hf", "4a", 0, 0, 0], ["C", "4b", 0.5, 0.5, 0.5]], "relaxed_in": "HSEsol", "starting_structure": "a calculated one from the Materials Project", "before_relaxation": {"space_group": "Fm-3m", "cell": {"a": 4.634}, "sites": [["Hf", "4a", 0, 0, 0], ["C", "4b", 0.5, 0.5, 0.5]]}}, "values": {"volume_Å3_per_atom": 12.26, "density_g_per_cm3": 12.9, "formation_energy_eV_per_atom": -1.074, "band_gap_eV": 0.0, "magnetic_order": "none"}, "notes_on_the_results": {"notes": ["Relaxed HfC: space group Fm-3m, 2 atoms in the primitive cell, 12.26 Å³ per atom, 12.90 g/cm³", "Neighbours: Hf has 6 C at 2.31 Å and 12 Hf at 3.26 Å [HfC₆ octahedron]. C has 6 Hf at 2.31 Å.", "Formation energy: −1.074 eV per atom, from hcp Hf (space group P6_3/mmc) and graphite (space group P6_3/mmc).", "Magnetism: no moments. No lower state with moments came from a search in r²SCAN.", "r²SCAN had relaxed the crystal to 12.49 Å³ per atom.", "Band gap (HSEsol): none, so it is a metal."]}, "run_times": {"this_calculation": ["r²SCAN single point, 6 runs (2 atoms): from 1 s (12×12×12 k-mesh) to 6 s (13×13×13 k-mesh, spin-polarised, light settings) on 4 vCPUs, summing to 19 s.", "r²SCAN relaxation, 2 runs (2 atoms, 4 steps): 6 s (15×15×15 k-mesh) and 12 s (20×20×20 k-mesh) on 4 vCPUs (Intel Xeon).", "HSEsol relaxation (2 atoms, 12×12×12 k-mesh, 5 steps): 3.7 min on 16 vCPUs (AMD EPYC).", "Together these used 61 vCPU-minutes."]}}